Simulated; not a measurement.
{"conductor": "Ir (fcc)", "boundary": "Σ83 (119)[1-10] symmetric tilt boundary", "disorientation_deg": 17.9, "series": ["The resistance of grain boundaries in Ir (fcc): symmetric tilt about [1-10]", "The resistance of the Σ83 (119)[1-10] symmetric tilt boundary in cubic conductors"], "method": "Landauer transmission at zero bias between two semi-infinite perfect crystals, from plane-wave PAW DFT in our DFT code, in r²SCAN, PBEsol, LAK (the meta-GGA of Lebeda, Aschebrock and Kümmel) and PBEsol+SOC (with spin–orbit coupling), all on one structure. The junction's potential comes from a slab of 113 atoms, with about 15 Å or more of each crystal, k-points that span 38 Å or more, a Gaussian smearing of 0.1 eV and no search for lower electronic states. The program then solved that slab again with Fermi–Dirac occupations at 300 K, on k-points that it chose for an error of 1% in the resistance (351 inequivalent ones in r²SCAN, where the table of runs counts the first run's). Each crystal's potential comes from a bulk run of its own. The plane waves fade out smoothly around 570 eV in r²SCAN, 330 eV in PBEsol, 570 eV in LAK and 330 eV in PBEsol+SOC. The conductance per area, G, is averaged over the electrons' energies at 300 K, with the atoms at rest, and is summed over 349 inequivalent k-points in r²SCAN, which the program refined. With G₁ and G₂ the perfect crystals' ballistic conductances, the specific resistance is 1/G − (1/G₁ + 1/G₂)/2, a formula that takes the arriving electrons' directions to be randomised. 1 fΩ m² is 10⁻¹⁵ Ω m².", "structure_found_by": "The clean boundary is flat, ordered and at 0 K. 1,113 trials on interatomic potentials, ranked by the learned potential PET-MAD, proposed its forms. r²SCAN relaxed the best in a periodic bicrystal, whose boundaries are about 12 Å apart, and this is the lowest that ended soundly, or the simplest that ties with it. It was then set between two perfect crystals at r²SCAN's lattice, which were held at the offset of that bicrystal's grains, and r²SCAN relaxed the 18 Å between them again, in a slab with about 7 Å or more of each.", "tests": "On 15 ordered grain boundaries in 11 conductors, 25 Å of each crystal in the slab changed the resistance by at most 0.5%. Relaxing a region about 10 Å thicker around each of those boundaries changed its resistance by at most 2%. As a second code, SIESTA with TBtrans repeated 200 of our smaller ordered boundaries in PBEsol, on the same structures and by the same formula. Of those, 95 had a guest, and 183 were drawn at random. It gave no result on 2 more. Our DFT code's whole resistance differed from SIESTA's by a median 1.3%, and by at most 20%.", "lab_check": "This method missed its lab check. As a share of what measured polycrystals show for each boundary crossed, which is itself uncertain by up to twofold, the median resistance of clean coincidence boundaries was about 90% in Al, 20% in Cu and 20% in Ni. Against less certain measurements it was about 50% in Au and 80% in Mo. Aluminium's coherent twin resisted 9 times as much as in its one measurement, in each of two programs. Earlier studies by this method missed too, as real boundaries in bulk metals resisted more than the calculated ones.", "doubts": ["Some of these results are doubtful; see the notes after them."], "results": {"r²SCAN": {"specific_resistance_fOhm_m2": 0.576, "conductance_per_fOhm_m2": 0.9348, "perfect_crystal's_ballistic_conductance_per_fOhm_m2": 2.03, "percent_of_channels_reflected": 53.9, "program's_estimate_of_the_k_sum's_error_in_the_conductance_percent": 0.9}, "PBEsol": {"specific_resistance_fOhm_m2": 0.567, "conductance_per_fOhm_m2": 0.9472, "perfect_crystal's_ballistic_conductance_per_fOhm_m2": 2.04, "percent_of_channels_reflected": 53.7, "program's_estimate_of_the_k_sum's_error_in_the_conductance_percent": 0.9}, "LAK": {"specific_resistance_fOhm_m2": 0.603, "conductance_per_fOhm_m2": 0.9055, "perfect_crystal's_ballistic_conductance_per_fOhm_m2": 1.99, "percent_of_channels_reflected": 54.6, "program's_estimate_of_the_k_sum's_error_in_the_conductance_percent": 0.8}, "PBEsol+SOC": {"specific_resistance_fOhm_m2": 0.614, "conductance_per_fOhm_m2": 0.885, "perfect_crystal's_ballistic_conductance_per_fOhm_m2": 1.94, "percent_of_channels_reflected": 54.3, "program's_estimate_of_the_k_sum's_error_in_the_conductance_percent": 0.9}}, "range_across_methods_as_percent_of_their_mean": 8.0, "resistivity_that_one_such_boundary_across_a_line_every_10_nm_would_add_uOhm_cm": {"r²SCAN": 5.76, "PBEsol": 5.67, "LAK": 6.03, "PBEsol+SOC": 6.14}, "copper_calculated_likewise": {"boundary": "Σ83 (119)[1-10] symmetric tilt boundary", "specific_resistance_fOhm_m2": {"r²SCAN": 0.109, "PBEsol": 0.11, "LAK": 0.112}, "this_boundary's_over_that": {"r²SCAN": 5.3, "PBEsol": 5.2, "LAK": 5.4}}, "the_boundary": {"about": "In r²SCAN, for the clean boundary in the periodic bicrystal. A bond joins atoms within 3.28 Å. An atom is disturbed if its neighbours lie, as a root mean square, over a tenth of the shortest bond from their places in either grain.", "lattice_constants_A": [3.845, 3.845, 3.845], "energy_J_m2": 1.748, "excess_volume_A3_per_A2": 0.29, "repeat's_area_A2": 33.7, "the_boundary's_plane_is": "no mirror or glide plane", "disturbed_atoms_per_nm2": 32.7, "net_bonds_missing_per_nm2": 26.7, "shortest_distances_A": {"bicrystal": {"Ir–Ir": 2.41}, "bulk": {"Ir–Ir": 2.72}}}, "its_electrons": {"method": "r²SCAN", "percent_reflected_at_0.15_eV_below_the_Fermi_level_at_it_and_0.15_eV_above": [55, 54, 53], "least_and_most_Bader_charge_e": {"between_the_crystals": {"Ir": [-0.04, 0.04]}, "in_the_lower_crystal": {"Ir": 0.0}}}, "structure": {"repeat_in_the_plane_A": [[2.7188, 0.0, 0.0], [1.3594, 12.3848, 0.0]], "lower_crystal": {"fills_the_heights_below_A": 3.057, "vectors_A": [[-2.7188, 0.0, 0.0], [1.3594, -12.3848, 0.0], [0.0, 2.6859, 0.422]], "atoms_A": [["Ir", 1.359, 4.004, 5.8]]}, "atoms_between_A": [["Ir", 2.719, 0.275, 3.274], ["Ir", 2.719, 2.95, 3.684], ["Ir", 2.719, 5.655, 4.112], ["Ir", 2.719, 8.348, 4.538], ["Ir", 2.719, 11.02, 4.944], ["Ir", 1.359, 1.313, 5.397], ["Ir", 1.359, 4.003, 5.765], ["Ir", 1.359, 6.72, 6.223], ["Ir", 1.359, 9.389, 6.661], ["Ir", 1.359, 12.026, 7.074], ["Ir", 2.719, 2.372, 7.484], ["Ir", 2.719, 5.026, 7.854], ["Ir", 2.719, 7.808, 8.375], ["Ir", 2.719, 10.404, 8.834], ["Ir", 1.359, 0.696, 9.115], ["Ir", 1.359, 3.504, 9.622], ["Ir", 1.359, 6.118, 9.807], ["Ir", 1.359, 8.756, 10.657], ["Ir", 1.359, 11.509, 10.942], ["Ir", 2.719, 1.789, 11.121], ["Ir", 1.359, 6.27, 12.204], ["Ir", 1.359, 3.644, 12.386], ["Ir", 2.719, 10.047, 12.719], ["Ir", 1.359, 0.375, 12.922], ["Ir", 2.719, 7.769, 13.811], ["Ir", 2.719, 5.098, 14.156], ["Ir", 2.719, 2.361, 14.438], ["Ir", 1.359, 12.122, 15.072], ["Ir", 1.359, 9.532, 15.248], ["Ir", 1.359, 6.742, 15.856], ["Ir", 1.359, 4.027, 16.218], ["Ir", 1.359, 1.394, 16.624], ["Ir", 2.719, 11.045, 17.088], ["Ir", 2.719, 8.408, 17.47], ["Ir", 2.719, 5.683, 17.908], ["Ir", 2.719, 3.004, 18.332], ["Ir", 2.719, 0.33, 18.752], ["Ir", 1.359, 10.024, 19.189], ["Ir", 1.359, 7.342, 19.58], ["Ir", 1.359, 4.649, 20.025], ["Ir", 1.359, 1.964, 20.439]], "upper_crystal": {"fills_the_heights_above_A": 20.652, "vectors_A": [[2.7188, 0.0, 0.0], [-1.3594, 12.3848, 0.0], [0.0, -2.6859, 0.422]], "atoms_A": [["Ir", 2.719, 8.381, 17.486]]}}, "notes_on_the_results": {"doubts": ["In PBEsol+SOC: the program didn't reach its target for the k-points."]}, "run_times": ["r²SCAN relaxation between two leads, in our DFT code (75 atoms): 12 s on one H200.", "r²SCAN transmission in our DFT code (113 atoms): 1,744 s on one H200.", "PBEsol transmission in our DFT code (113 atoms): 375 s on one H200.", "LAK transmission in our DFT code (113 atoms): 1,966 s on one H200.", "PBEsol+SOC transmission in our DFT code (113 atoms): 808 s on one H200."]}